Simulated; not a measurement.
{"formula": "Cu2O3", "space_group": "R-3c", "property": "lattice thermal conductivity", "of": {"temperature_K": 600}, "method": {"name": "the phonons' Boltzmann equation with three-phonon, four-phonon and isotope scattering but none by spins, and wave-like tunnelling between branches, on forces from r²SCAN", "program": "The DFT code, phono3py 4.13 and FourPhonon 1.3, with our own scripts for the force constants", "known_error": "In our test of r²SCAN near 300 K on 44 crystals that are bonded in three dimensions, it lay typically 13% above single crystals' measured values and 50% above polycrystals', and one in ten was off by a factor of 2. None of those was a metal or a magnet, or held hydrogen."}, "notes": ["The conductivity is a mean over directions, for the perfect lattice as it is at 0 K, whether or not that survives to this temperature.", "The force constants were fitted to the forces in 96 randomly displaced supercells, with Born charges found by perturbation theory with PBEsol+U, on the crystal as relaxed in that, with a U of 7 eV on Cu.", "The forces are those of the antiferromagnetic state that was calculated, at 0 K. Heat that the spins carry is left out, and so is their scattering of phonons. That scattering would lower the lattice's part, above all where the spins are disordered. In our test at 300 K, MnF₂, MnO and MnTe, and NiO and Fe₂O₃ with a U, came out at 0.7 to 1.4 times their measured conductivities, but Cr₂O₃ at 3.4 times.", "The strongest bonds set the cubic forces' share, which says little of a loosely held atom.", "The carriers' medians are weighted by the heat that each mode carries, and that of the free path needn't be the product of the other two. These medians follow whichever modes still carry the heat, so more scattering can raise them.", "Branches are counted from the lowest at each wavevector.", "The phonons' mesh has 1,089 wavevectors, and a listed mode's share of the heat is that of all its equivalent wavevectors together. The modes nearest Γ also stand for the longer waves that the mesh misses, so their shares, and those of the lowest frequencies, depend on the mesh.", "Tunnelling between branches is in the conductivity, and is left out of the shares of the heat and of the medians.", "The grains' walls are taken to scatter every phonon. The values by axis within one grain have the bulk crystal's tunnelling.", "The heat capacity and the diffusivity too are the vibrations' alone.", "Wavevectors q are in the reciprocal axes of the conventional cell.", "The remaining notes are on the crystal's structure and ground state.", "r²SCAN can choose the wrong magnetic order, or give one to a crystal that really has none."], "caution": "The crystal's structure or ground state is in some doubt; see the notes after the results.", "structure": {"cell": {"a": 4.915, "c": 13.437}, "sites": [["Cu", "12c", 0, 0, 0.1521], ["O", "18e", 0.3055, 0, 0.25]], "relaxed_in": "r²SCAN", "starting_structure": "a calculated one from the Alexandria database"}, "values": {"conductivity_W_per_m_K": 12, "conductivity_by_axis_W_per_m_K": {"a": 12, "b": 12, "c": 13}, "isotopically_pure_conductivity_W_per_m_K": 12, "conductivity_in_100_nm_grains_W_per_m_K": 8.3, "conductivity_by_axis_within_one_100_nm_grain_W_per_m_K": {"a": 8.0, "b": 8.0, "c": 8.7}, "frequency_below_which_heat_is_carried_in_100_nm_grains_cm-1": {"50%": 131, "90%": 268}, "percent_of_heat_by_the_lowest_three_branches_in_100_nm_grains": 71, "lattice_thermal_diffusivity_mm2_per_s": 2.9, "isochoric_heat_capacity_MJ_per_m3_K": 4.12, "heat_carriers": {"median_free_path_nm": 27, "median_speed_km_per_s": 3.6, "median_lifetime_ps": 6.6, "percent_of_heat_capacity_that_carries_half_the_heat": 1.0}, "frequency_below_which_heat_is_carried_cm-1": {"50%": 102, "90%": 242}, "percent_of_heat_by_frequency_cm-1": {"0 to 50": 14, "50 to 100": 35, "100 to 150": 25, "150 to 200": 11, "200 to 250": 6, "250 to 300": 5, "over 300": 4}, "percent_of_heat_by_branch": {"1": 34, "2": 16, "3": 30, "4": 4, "5": 1, "6": 2, "7 to 30": 13}, "modes_that_carry_the_most_heat": [{"branch": 3, "at": "q = (1/11, 0, 0)", "equivalent_wavevectors": 6, "frequency_cm-1": 52, "speed_km_per_s": 7.2, "lifetime_ps": 39, "percent_of_heat": 6.9}, {"branch": 3, "at": "q = (0, 0, 1/3)", "equivalent_wavevectors": 2, "frequency_cm-1": 58, "speed_km_per_s": 6.9, "lifetime_ps": 67, "percent_of_heat": 4.9}, {"branch": 1, "at": "q = (1/11, 0, 1/3)", "equivalent_wavevectors": 6, "frequency_cm-1": 40, "speed_km_per_s": 3.7, "lifetime_ps": 86, "percent_of_heat": 4.0}, {"branch": 1, "at": "q = (1/11, 0, 0)", "equivalent_wavevectors": 6, "frequency_cm-1": 27, "speed_km_per_s": 3.8, "lifetime_ps": 52, "percent_of_heat": 2.6}, {"branch": 1, "at": "q = (0, 1/11, 1/3)", "equivalent_wavevectors": 6, "frequency_cm-1": 40, "speed_km_per_s": 3.7, "lifetime_ps": 50, "percent_of_heat": 2.3}, {"branch": 3, "at": "q = (1/11, 0, 1/3)", "equivalent_wavevectors": 6, "frequency_cm-1": 79, "speed_km_per_s": 7.0, "lifetime_ps": 11, "percent_of_heat": 1.9}, {"branch": 3, "at": "q = (1/11, 1/11, 0)", "equivalent_wavevectors": 6, "frequency_cm-1": 89, "speed_km_per_s": 7.0, "lifetime_ps": 14, "percent_of_heat": 1.8}, {"branch": 1, "at": "q = (1/11, 1/11, 1/3)", "equivalent_wavevectors": 12, "frequency_cm-1": 55, "speed_km_per_s": 3.6, "lifetime_ps": 24, "percent_of_heat": 1.7}], "heat_capacity_weighted_anharmonic_linewidth_percent_of_frequency": 2.1, "cubic_forces_at_classical_thermal_displacements_percent_of_harmonic": 21, "four_phonon_percent_of_heat_carrying_phonons_scattering": 6, "tunnelling_percent_of_conductivity": 4}, "ground_state": {"method": "r²SCAN", "program": "dft", "energy_above_hull_meV_per_atom": 66, "magnetic_order": "antiferromagnetic"}, "notes_on_the_results": {"notes": ["The conductivity would be 6% higher without four-phonon scattering, and unchanged in the relaxation-time approximation.", "Our own correction for the longest sound waves, which phono3py's mesh samples poorly, gives 11% of the conductivity.", "Tunnelling isn't calculated again for the mean values without four-phonon scattering, with one isotope of each element and in grains, but is held at 0.45 W/(m K).", "By the fitted force constants, the lowest optical mode at Γ is 202 cm⁻¹, moving the atoms mostly along c, with 94% of its kinetic energy on Cu; and the lowest mode of the waves that double the cell, at q = (0, 1/2, 1), is 133 cm⁻¹, with 76% of its kinetic energy on Cu and 24% on O.", "A separate calculation of its harmonic spectrum, by frozen waves, found no imaginary mode at its own wavevectors.", "The remaining notes are on the crystal's structure and ground state.", "Without a U, the gap in r²SCAN of a compound with moments on an open d shell can be several times too narrow."]}, "run_times": {"this_property": ["Drawing of randomly displaced supercells: 2 s on 4 vCPUs (AMD EPYC).", "r²SCAN single point, 100 runs (spin-polarised): from 12 s (30 atoms, 18 k-points) to 72 s (50 atoms, 50 k-points) on 16 vCPUs (AMD EPYC), summing to 34 min.", "PBEsol+U single point, 10 runs (10 atoms, spin-polarised): from 6 s (4×4×4 k-mesh, light settings) to 25 s (100 k-points) on 4 vCPUs (AMD EPYC), summing to 2.6 min.", "PBEsol+U search for the lowest filling of the orbitals, 2 runs (10 atoms, 3×3×3 k-mesh, spin-polarised, light settings): 3 to 5 s each on 4 vCPUs (AMD EPYC).", "PBEsol+U relaxation (10 atoms, 6×6×6 k-mesh, spin-polarised, 6 steps): 12 s on 16 vCPUs (AMD EPYC).", "PBEsol+U single point with band energies, 3 runs (10 atoms, 432 k-points, spin-polarised): from 11 s (bands at 165 k-points) to 16 s (bands at 250 k-points) on 16 vCPUs (AMD EPYC), summing to 38 s.", "PBEsol+U DFPT permittivity and Born charges with their ground state (10 atoms, 432 k-points, 1,024-point k-mesh for the field's response in a reduced basis, 3,888-point k-mesh for the sum of the electric susceptibility, spin-polarised): 11 min on 32 vCPUs (AMD EPYC).", "phono3py and FourPhonon, phonon Boltzmann transport with three-phonon scattering and randomly sampled four-phonon processes, after a fit of force constants to given forces (10 atoms, 1,089 three-phonon q-points): 3.9 min on 16 vCPUs (Intel Xeon).", "Together these used 16 vCPU-hours."]}}